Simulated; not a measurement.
{"formula": "La4GeN2", "space_group": "Cmcm", "property": "Bader charges", "method": {"name": "r²SCAN, with Bader's analysis of the density", "program": "our DFT code", "known_error": "In our tests on over 100 crystals, our DFT code's and VASP's mean charges of an element differed by 0.01 e in the median, and by about 0.3 e at most, in perchlorates, where our DFT code's match a calculation with all the electrons."}, "notes": ["Sites are numbered by element in the order of the structure's list, and are given only where an element's atoms differ by 0.05 e or more.", "A Bader charge is not an oxidation state: in a salt it's usually smaller, and in an alloy it also counts how the atoms share the space.", "Our own script averages the atoms' charges, and gives any maximum of the density on a bond between two like atoms of a non-metal or metalloid to those atoms.", "Electrons between the atoms, as in an electride, count as an atom's unless the density has a maximum there."], "structure": {"cell": {"a": 4.045, "b": 12.561, "c": 12.793}, "sites": [["La", "4a", 0, 0, 0], ["La", "4c", 0, 0.4227, 0.25], ["La", "8f", 0, 0.2691, 0.6095], ["Ge", "4c", 0, 0.0965, 0.25], ["N", "8f", 0, 0.3588, 0.0543]], "relaxed_in": "r²SCAN", "starting_structure": "a calculated one from the Alexandria database"}, "values": {"mean_charges_e": {"La": 1.38, "Ge": -1.91, "N": -1.81}, "charges_of_unlike_sites_e": {"La1": 1.51, "La2": 1.19, "La3": 1.41}, "mean_basin_volumes_Å3": {"La": 23.7, "Ge": 33.7, "N": 17.0}}, "ground_state": {"method": "r²SCAN", "program": "our DFT code", "energy_above_hull_meV_per_atom": 66, "magnetic_order": "none"}, "run_times": {"this_property": ["Our DFT code, r²SCAN single point with Bader charges (14 atoms, 288 k-points): 11 s on 16 vCPUs (AMD EPYC)."]}}